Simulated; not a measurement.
{"formula": "Ta3NiB3", "space_group": "Cmcm", "property": "optical response and colour of a metal", "method": {"name": "r²SCAN", "program": "dft", "known_error": "In our tests on 21 metals, its reflectance near 633 nm missed the measured one by 4 percentage points in the median, but by 19 to 28 in copper, TiN and AuAl₂, and in an earlier test by 38 in VN."}, "notes": ["The spectrum is that of independent particles, without local fields or spin–orbit coupling. The free electrons' damping isn't calculated, but taken as 0.1 eV. The transitions between bands are smeared by 0.1 eV, and their lifetimes, which would smooth peaks and dips, are left out.", "A reflectance is a flat surface's at normal incidence, and the colour is that of its mirror reflection in daylight. They and ε are means over polarisations. The film is free-standing and has that mean ε, and the sunlight is AM1.5G. The sphere is far smaller than the wavelength, and a value for a range is a mean over photon energy.", "The lowest plasmon is taken as the first energy at which ε₁ rises through zero with an ε₂ under 2, or under 5 if that zero is sharp. The strongest peak of energy loss can lie far higher. Over 8 eV ε₁ often grazes zero, so the plasmon can be many eV wide, and another zero could have counted. Its energy hasn't been tested against measurement."], "values": {"unscreened_plasma_energy_of_free_electrons_eV": 3.64, "least_unscreened_plasma_energy_over_polarisations_eV": 3.29, "polarisation_of_plasmon_and_onset": "along a", "lowest_plasmon_eV": 22.59, "interband_onset_eV": null, "reflectance_percent": {"450 nm": 48, "550 nm": 48, "633 nm": 50, "650 nm": 50}, "permittivity_at_633_nm": {"ε1": 5.5, "ε2": 20}, "interband_ε2": {"0.5 eV": 63, "0.75 eV": 40, "1 eV": 28, "1.25 eV": 25, "1.5 eV": 22, "2 eV": 19, "3 eV": 17, "5 eV": 11}, "colour_CIELAB": {"L*": 75, "a*": 1, "b*": 0, "C*": 1}, "sunlight_absorbed_by_an_opaque_piece_percent": 46, "daylight_through_a_10_nm_film_percent": 24, "width_of_hyperbolic_range_eV": 0.0, "absorption_of_a_small_sphere_in_water_um2_per_um3": {"400 to 700 nm": 12, "700 to 1350 nm": 5.4}, "mean_interband_ε2_from_800_to_2500_nm": 33}, "structure": {"cell": {"a": 3.264, "b": 8.637, "c": 10.992}, "sites": [["Ta", "4c", 0, 0.0008, 0.25], ["Ta", "8f", 0, 0.2913, 0.1041], ["Ni", "4a", 0, 0, 0], ["B", "4c", 0, 0.7081, 0.25], ["B", "8f", 0, 0.4116, 0.6058]], "relaxed_in": "r²SCAN", "starting_structure": "a calculated one, made by putting other elements into a structure from the Materials Project or the Crystallography Open Database and relaxing it with the learned potential PET-OMat"}, "ground_state": {"method": "r²SCAN", "program": "dft", "energy_above_hull_meV_per_atom": 20, "magnetic_order": "none"}, "notes_on_the_results": {"notes": ["The free electrons' plasma energy is 3.64 eV (4.1 along a, 3.3 along b and 3.5 along c). The plasmon is given for light polarised along a, where the crystal conducts best. That polarisation's ε₁ first rises through zero at 1.28 eV, but with an ε₂ of 24 that is too damped to count as a plasmon. The lowest zero that is sharp, or has little loss, is the plasmon at 22.59 eV.", "For light polarised along a, the ε₂ of the transitions between bands is already over 1 at 0.3 eV, the lowest energy that is looked at, so no onset is given. A clear window, in which it stays under 1 just above the plasmon, is looked for only where the plasmon lies under 5 eV.", "At 633 nm, depending on the polarisation, it reflects 52% along a, 49% along b and 49% along c, a contrast of 3 points.", "The absorption of a small sphere of it in water has no strong, clear peak between 0.5 and 5 eV, but rises to 39 μm² per μm³ by 5 eV. The sphere's plasmon needs ε₁ near −3.5 and a small ε₂.", "From 6.32 eV to 8 eV, the highest that is looked at, ε₁ is negative for one polarisation and positive for another, and that is the widest of several such stretches. But to count as hyperbolic it has to be larger in size than ε₂ in both, and no such range is 0.05 eV wide. Within that stretch it comes nearest at 7.72 eV, where ε is −1.6 + 8.9i along a, 0.84 + 8.0i along b and −0.57 + 7.9i along c."]}, "run_times": {"this_property": ["r²SCAN single point with independent-particle optics (14 atoms, 450 k-points, 225-point k-mesh for the optics, 160 bands, k·p interpolation between the k-points): 2.2 min on 4 vCPUs (AMD EPYC)."]}}